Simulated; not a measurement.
{"formula": "RuRh5Ga6", "space_group": "Immm", "property": "optical response and colour of a metal", "method": {"name": "r²SCAN", "program": "dft", "known_error": "In our tests on 21 metals, its reflectance near 633 nm missed the measured one by 4 percentage points in the median, but by 19 to 28 in copper, TiN and AuAl₂, and in an earlier test by 38 in VN."}, "notes": ["The spectrum is that of independent particles, without local fields or spin–orbit coupling. The free electrons' damping isn't calculated, but taken as 0.1 eV. The transitions between bands are smeared by 0.1 eV, and their lifetimes, which would smooth peaks and dips, are left out.", "A reflectance is a flat surface's at normal incidence, and the colour is that of its mirror reflection in daylight. They and ε are means over polarisations. The film is free-standing and has that mean ε, and the sunlight is AM1.5G. The sphere is far smaller than the wavelength, and a value for a range is a mean over photon energy.", "The lowest plasmon is taken as the first energy at which ε₁ rises through zero with an ε₂ under 2, or under 5 if that zero is sharp. The strongest peak of energy loss can lie far higher. Over 8 eV ε₁ often grazes zero, so the plasmon can be many eV wide, and another zero could have counted. Its energy hasn't been tested against measurement."], "values": {"unscreened_plasma_energy_of_free_electrons_eV": 4.42, "least_unscreened_plasma_energy_over_polarisations_eV": 4.2, "polarisation_of_plasmon_and_onset": "none, as they are those of the mean ε", "lowest_plasmon_eV": 19.47, "interband_onset_eV": null, "reflectance_percent": {"450 nm": 45, "550 nm": 50, "633 nm": 47, "650 nm": 47}, "permittivity_at_633_nm": {"ε1": 6.5, "ε2": 18}, "interband_ε2": {"0.5 eV": 20, "0.75 eV": 17, "1 eV": 20, "1.25 eV": 22, "1.5 eV": 19, "2 eV": 18, "3 eV": 13, "5 eV": 4.6}, "colour_CIELAB": {"L*": 75, "a*": -3, "b*": 3, "C*": 4}, "sunlight_absorbed_by_an_opaque_piece_percent": 48, "daylight_through_a_10_nm_film_percent": 25, "width_of_hyperbolic_range_eV": 0.0, "absorption_of_a_small_sphere_in_water_um2_per_um3": {"400 to 700 nm": 14, "700 to 1350 nm": 6.4}, "mean_interband_ε2_from_800_to_2500_nm": 20}, "structure": {"cell": {"a": 4.238, "b": 6.008, "c": 12.717}, "sites": [["Ru", "2a", 0, 0, 0], ["Rh", "2d", 0.5, 0, 0.5], ["Rh", "4i", 0, 0, 0.3334], ["Rh", "4j", 0.5, 0, 0.1697], ["Ga", "4h", 0, 0.2533, 0.5], ["Ga", "8l", 0, 0.2483, 0.1654]], "relaxed_in": "r²SCAN", "starting_structure": "a calculated one from the Alexandria database"}, "ground_state": {"method": "r²SCAN", "program": "dft", "energy_above_hull_meV_per_atom": 0, "magnetic_order": "none"}, "notes_on_the_results": {"notes": ["The free electrons' plasma energy is 4.42 eV (4.6 along a, 4.4 along b and 4.2 along c). The mean ε₁ first rises through zero at 0.94 eV, but with an ε₂ of 21 that is too damped to count as a plasmon. The lowest zero that is sharp, or has little loss, is the plasmon at 19.47 eV.", "Up to 8 eV, the mean ε₂ of the transitions between bands has local peaks of 22 at 1.2 eV and 12 at 6.4 eV. It is already over 1 at 0.3 eV, the lowest energy that is looked at, so no onset is given. A clear window, in which it stays under 1 just above the plasmon, is looked for only where the plasmon lies under 5 eV.", "At 633 nm, depending on the polarisation, it reflects 47% along a, 45% along b and 49% along c, a contrast of 3 points by the unrounded values.", "Between 0.5 and 5 eV, a small sphere of it in water absorbs with its most prominent peak at 4.56 eV, where its cross-section for each volume is 61 μm² per μm³ and ε is −0.20 + 6.1i for the polarisation that absorbs most. The sphere's plasmon needs ε₁ near −3.5 and a small ε₂.", "From 0.91 eV to 1.04 eV, ε₁ is negative for one polarisation and positive for another, and that is the widest of several such stretches. But to count as hyperbolic it has to be larger in size than ε₂ in both, and no such range is 0.05 eV wide. Within that stretch it comes nearest at 0.95 eV, where ε is 1.7 + 20i along a, −2.7 + 23i along b and 2.3 + 21i along c."]}, "run_times": {"this_property": ["r²SCAN single point with independent-particle optics (12 atoms, 432 k-points, 172 bands, k·p interpolation between the k-points): 3.9 min on 4 vCPUs (AMD EPYC)."]}}